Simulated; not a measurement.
{"formula": "Ba2LaNbO6", "space_group": "C2/m", "property": "point defect", "of": {"defect": "Tb on La's site"}, "method": {"name": "HSE06 supercell at one k-point, with the atoms held where r²SCAN left them after a search in PBEsol, and corrected for its size, with the 4f electrons of Tb held in the core, as many as Tb³⁺ has", "program": "VASP 6.6.1, with our DFT code for the band gap and the permittivities, and pydefect 0.10.1 for the correction", "known_error": "This sort of defect wasn't checked systematically, but donors' levels deeper than 0.1 eV were 0.3 eV from measured ones on average, and anion vacancies' 0.5 eV; any level at which the 4f shell of Tb gains or loses an electron is missing, and so is any charge that needs one."}, "notes": ["Charges from +4 to −2 were calculated, in a supercell of 60 atoms whose images lie 10.5 Å apart. There, at one mean-value k-point, away from Γ, VASP relaxed 21 defect structures with PBEsol, and then, with r²SCAN, the best at each charge that the defect held. A relaxation stops, often at its first step in the second functional, once it is predicted to gain under 4 meV more in the first or 8 meV in the second, and that gain is counted. One that runs out of steps may have up to 50 meV left. The size correction (after Kumagai and Oba) uses a static permittivity of 35 to 61 by axis.", "The 4f electrons of Tb are held in the core, so any band edge, level or trapping that they would bring is left out.", "An electron that might trap itself beside it wasn't sought. This Tb has no valence electron left to give once the defect's charge is 0, so at +2 the further holes are on the host's atoms. Only the nearest neighbours are listed, so longer bonds may be left out.", "In such a compound of Nb, HSE06's gap may be too wide as well as too narrow, and the levels' depths err with it.", "The remaining notes are on the crystal's structure and ground state.", "In a wide-gap oxide of Ti, V, Nb, Ta, Mo or W, the gap in r²SCAN is typically 0 to 15% below the measured edge of absorption, by our tests."], "caution": "Some of these results are doubtful; see the notes after them.", "structure": {"cell": {"a": 10.529, "b": 6.092, "c": 6.171, "beta": 125.13}, "sites": [["Ba", "4i", 0.2478, 0, 0.7407], ["La", "2a", 0, 0, 0], ["Nb", "2d", 0, 0.5, 0.5], ["O", "4i", 0.2738, 0, 0.2012], ["O", "8j", 0.0402, 0.2687, 0.3152]], "relaxed_in": "r²SCAN", "starting_structure": "a measured one from the Crystallography Open Database"}, "values": {"host_band_gap_eV": 4.58, "stable_charges": null, "transition_levels": [{"charges": "+2/0", "above_valence_band_eV": null, "below_conduction_band_eV": null}]}, "ground_state": {"method": "r²SCAN", "program": "our DFT code", "energy_above_hull_meV_per_atom": 0, "magnetic_order": "none"}, "notes_on_the_results": {"notes": ["VASP then ran HSE06 on four of the defect's structures and on the perfect cell, with the atoms held. Those are the states that were stable in r²SCAN or might become so, and the hybrid hasn't tested any other charge. The valence-band top is the perfect cell's highest level, moved by r²SCAN's step from its k-point to the true top, and the gap of 4.6 eV is HSE06's by our DFT code.", "The study in r²SCAN has these doubts. At a charge of +2, but for the move of the valence-band top to HSE06's, holes are bound hardly more deeply than in the perfect crystal, if at all, and may lie on the host. So that charge isn't counted. The charge +1 misses being stable by 0.17 eV. But its hole is taken to move with the valence-band top from r²SCAN to HSE06, which adds 0.72 eV, while those at +2 aren't, in much the same structure. So it may be stable, and its energy and levels aren't settled. Whether a charge more positive than 0 is stable isn't known, since that turns on an energy that this method can't give. The hybrid ran only on its structures, so a level beside a charge of +2 isn't settled here either.", "As the Fermi level rises through the gap, the defect's charge seems to go from +2 to 0. (+2/0) isn't settled, and came out 1.04 eV above the valence-band top and 3.54 eV below the conduction-band bottom. It takes more than one electron at once (negative U), and there the charge +1 lies 0.37 eV higher. No negative state was found to be stable in the gap.", "Counting from the valence-band top, the study from r²SCAN's energies, in the same gap, has (+2/0) at 0.94 eV. Not all of that study's levels are settled.", "At a charge of 0, it has 6 O at 2.28 Å, where La had 6 O at 2.39 Å. At a charge of +2, it has 6 O at 2.19 to 2.49 Å, where La had 6 O at 2.39 Å, and 2 O atoms have moved 0.8 Å off their sites, and two O have formed a bond of 1.51 Å."]}, "run_times": {"this_property": ["Our DFT code, r²SCAN single point (10 atoms, 60 k-points): 10 s on 4 vCPUs (Intel Xeon).", "Our DFT code, HSE06 single point with band energies (10 atoms, 3×3×3 k-mesh, bands at 6 k-points): 24 s on 16 vCPUs (AMD EPYC).", "Our DFT code, r²SCAN single point with band energies (10 atoms, 5×5×5 k-mesh, bands at 4 k-points): 19 s on 4 vCPUs (Intel Xeon).", "Our DFT code, r²SCAN DFPT Γ-point phonons, permittivity and Born charges with their ground state (10 atoms, 60 k-points, further k-points of its own for the field's response): 18 s on 16 vCPUs (AMD EPYC).", "pydefect, finite-size charge corrections, 27 runs: 2 to 4 s each on 4 vCPUs, summing to 59 s.", "Its runs, timed or not, include those on the perfect crystal, and the semilocal search for the defect's structures."]}}